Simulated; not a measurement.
{"formula": "Na3Li2TcO6", "space_group": "C2/m", "property": "electric field gradients and quadrupole couplings", "method": {"name": "r²SCAN", "program": "dft", "known_error": "In our tests on 74 crystals, 83 quadrupole couplings of various elements lay typically 10% from the measured ones, and within 25% four times in five, though small ones can be far off."}, "notes": ["The gradients are for atoms at rest. Vzz is the tensor's principal value of largest size. A coupling is the size of eQVzz/h, for the isotope's tabulated quadrupole moment Q (Stone, IAEA, INDC(NDS)-0833, 2021). A site's number counts its element's sites in the structure's order.", "The remaining notes are on the crystal's structure and ground state.", "The gap in r²SCAN is typically 20 to 30% too narrow, by our tests."], "structure": {"cell": {"a": 5.226, "b": 9.051, "c": 5.495, "beta": 108.38}, "sites": [["Na", "2a", 0, 0, 0], ["Na", "4g", 0, 0.3224, 0], ["Li", "4h", 0, 0.1669, 0.5], ["Tc", "2d", 0, 0.5, 0.5], ["O", "4i", 0.2738, 0, 0.7062], ["O", "8j", 0.218, 0.3511, 0.7048]], "relaxed_in": "r²SCAN", "starting_structure": "a calculated one from the Alexandria database"}, "values": {"sites": {"Na1": {"Vzz_1e21_V_per_m2": -1.5, "asymmetry": 0.69, "Vzz_axis": "at 37° to its shortest bond (to O)", "isotope": "23Na", "quadrupole_coupling_size_MHz": 3.77, "highest_NQR_line_MHz": 2.03}, "Na2": {"Vzz_1e21_V_per_m2": -1.21, "asymmetry": 0.09, "Vzz_axis": "along c", "isotope": "23Na", "quadrupole_coupling_size_MHz": 3.03, "highest_NQR_line_MHz": 1.52}, "Li": {"Vzz_1e21_V_per_m2": 0.043, "asymmetry": 0.46, "isotope": "7Li", "quadrupole_coupling_size_MHz": 0.041, "highest_NQR_line_MHz": 0.021}, "Tc": {"Vzz_1e21_V_per_m2": -2.08, "asymmetry": 0.7, "isotope": "99Tc", "quadrupole_coupling_size_MHz": 6.5, "highest_NQR_line_MHz": 1.04}, "O1": {"Vzz_1e21_V_per_m2": 1.42, "asymmetry": 0.31, "isotope": "17O", "quadrupole_coupling_size_MHz": 0.882, "highest_NQR_line_MHz": 0.26}, "O2": {"Vzz_1e21_V_per_m2": 2.19, "asymmetry": 0.37, "isotope": "17O", "quadrupole_coupling_size_MHz": 1.36, "highest_NQR_line_MHz": 0.397}}}, "ground_state": {"method": "r²SCAN", "program": "dft", "energy_above_hull_meV_per_atom": 12, "magnetic_order": "none"}, "run_times": {"this_property": ["r²SCAN single point with electric field gradients (12 atoms, 288 k-points): 20 s on 4 vCPUs (Intel Xeon)."]}}